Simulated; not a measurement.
{"formula": "Y6GeSi2Se3", "space_group": "C2/m", "property": "band gap", "method": {"name": "HSE06, without phonons or spin–orbit coupling", "program": "dft", "known_error": "In our tests HSE06 closed several narrow gaps, of up to 0.3 eV, and an optical one of 0.75 eV. A zero can also be false where the real crystal has a lower symmetry."}, "notes": ["The calculation keeps the crystal's symmetry, so it could miss a gap that needs orbitals or charges to order, or atoms to pair."], "values": {"band_gap_eV": 0.0}, "structure": {"cell": {"a": 18.075, "b": 4.115, "c": 8.303, "beta": 103.94}, "sites": [["Y", "4i", 0.1637, 0, 0.0922], ["Y", "4i", 0.1702, 0, 0.5751], ["Y", "4i", 0.4964, 0, 0.7575], ["Ge", "2a", 0, 0, 0], ["Si", "4i", 0.3333, 0, 0.6665], ["Se", "2c", 0, 0, 0.5], ["Se", "4i", 0.3334, 0, 0.1666]], "relaxed_in": "r²SCAN", "starting_structure": "a calculated one from the Alexandria database"}, "ground_state": {"method": "r²SCAN", "program": "dft", "energy_above_hull_meV_per_atom": 24, "band_gap_eV": 0.0, "magnetic_order": "none"}, "run_times": {"this_property": ["HSE06 single point with band energies (12 atoms, 80 k-points, bands at 5 k-points): 45 s on 32 vCPUs (Intel Xeon)."]}}